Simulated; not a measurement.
{"formula": "Ba3Fe2TiO9", "space_group": "P-3m1", "property": "magnetocrystalline anisotropy and orbital moments", "method": {"name": "r²SCAN with spin–orbit coupling, by second variation with a local stand-in for r²SCAN's exchange–correlation kernel in the spins' response", "program": "dft", "known_error": "On 20 ferromagnetic metals in our tests, given their measured structures and orders, it had the measured easy direction for 15 and the anisotropy constant within a factor of two for 10, but another order can reverse its sign."}, "notes": ["The finest k-mesh has 2,304 points, with 110 empty bands and a smearing of 0.1 eV.", "An element's sites are numbered as they come in the structure.", "The remaining notes are on the crystal's structure and ground state.", "r²SCAN+U can choose the wrong magnetic order, or give one to a crystal that really has none."], "caution": "The crystal's structure or ground state is in some doubt; see the notes after the results.", "structure": {"cell": {"a": 5.623, "c": 6.883}, "sites": [["Ba", "1a", 0, 0, 0], ["Ba", "2d", "1/3", "2/3", 0.3316], ["Fe", "2d", "1/3", "2/3", 0.8318], ["Ti", "1b", 0, 0, 0.5], ["O", "3e", 0.5, 0, 0], ["O", "6i", 0.1666, 0.8334, 0.6666]], "relaxed_in": "r²SCAN+U (U = 2.5 eV on Fe and 1.4 eV on Ti)", "starting_structure": "a calculated one from the Alexandria database"}, "values": {"anisotropy_constant_MJ_per_m3": null}, "ground_state": {"method": "r²SCAN+U", "program": "dft", "energy_above_hull_meV_per_atom": 51, "magnetic_order": "ferromagnetic"}, "notes_on_the_results": {"notes": ["None of the figures below is given as a value, since it is an oxide or a halide that comes out as a metal, which is often false and then spoils the anisotropy.", "Spin–orbit coupling is added to the collinear state by second variation. In r²SCAN the spin moments within atomic spheres are Fe 3.31, Ti 0.05, O1 0.05, O2 0.10 μB. This calculation leaves out the U, so its moments and gap differ from the ground state's. The net spin moment gives μ₀M = 0.49 T.", "The spins come out lying in the plane at right angles to c. Along c they cost 0.0084 meV per magnetic atom more, so K = −0.0143 MJ/m³, to within about 0.0011 from the k-points and their smearing.", "Orbital moments within atomic spheres, in second variation, with the spins along c and then along a, and positive where parallel to the atom's spin: Fe 0.012 and 0.012 μB.", "The remaining notes are on the crystal's structure and ground state.", "Another structure of this formula, one from the Materials Project in space group P6_3mc, lies 41 meV per atom below the crystal.", "The crystal comes out as a metal with its U, which suits insulators: a U favours moments, and an order of charges or orbitals that would open a gap can be missed."]}, "run_times": {"this_property": ["r²SCAN single point with force-theorem magnetic anisotropy, 2 runs (15 atoms, 288 k-points, spin-polarised): 59 s and 2.0 min (2,304-point k-mesh for the non-self-consistent bands) on 16 vCPUs (Intel Xeon).", "pymatgen, Ewald sums of magnetic dipoles: 1 s on 4 vCPUs (Intel Xeon).", "Together these used 48 vCPU-minutes."]}}